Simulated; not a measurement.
{"formula": "Ce2PuO6", "space_group": "P-3m1", "property": "magnetic ground state among collinear orders", "method": {"name": "r²SCAN", "program": "dft", "known_error": "On compounds of Ce, Yb and the actinides in our tests, it told rightly whether a magnet has a net moment or is an antiferromagnet in 29 of 41, and gave moments to 30 of 43 that have no magnetic order."}, "notes": ["The moments are spins alone, and a site's is that within a sphere whose radius is about 0.4 of its atom's shortest bond.", "A label such as O2 counts that element's sites, in the structure's order.", "The values with spin–orbit coupling rest on a further run, with no atom moved and the spins started along c. All the others leave it out. A small change in an actinide's spin doesn't show that the coupling matters little.", "A partly filled 5f shell has several states in r²SCAN, and a calculation can end in one that is up to 0.1 eV per atom above the lowest, with another gap and another ranking of the magnetic orders.", "The moments on plutonium are the spins alone, without the orbital moment, which opposes the spin and is usually as large or larger. The real moments on plutonium, and their order, may be quite different, or they may vanish.", "r²SCAN puts the filled 5f levels of plutonium too high and the empty ones too low, so the real gap may be much wider than r²SCAN's, as it was by 1.5 to 2 eV in our tests of three dioxides.", "With spin–orbit coupling a gap in r²SCAN is usually too narrow, so it needn't be nearer the real one than the gap without."], "caution": "Some of these results are doubtful; see the notes after them.", "values": {"magnetic_order": "ferromagnetic", "kind_of_order_is_decided_in_this_method": false, "net_moment_μB_per_formula_unit": 4.0, "magnetisation_T": 0.39, "site_moments_μB": {"Ce": 0.04, "Pu": 3.61, "O2": -0.03}, "with_spin_orbit": {"sizes_of_spin_moments_μB": {"Pu": 3.44}, "net_spin_moment_μB_per_formula_unit": 3.85}, "without_it_on_the_same_k_points": {"sizes_of_spin_moments_μB": {"Pu": 3.61}, "net_spin_moment_μB_per_formula_unit": 4.0}, "list_of_orders_from_another_structure_or_filling": [{"order": "spins opposed in none of the Pu–Pu pairs at 3.77 Å, none at 3.83 Å and all at 9.51 Å", "energy_meV_per_magnetic_atom": 0.0}, {"order": "parallel spins", "energy_meV_per_magnetic_atom": 0}, {"order": "spins opposed in all of the Pu–Pu pairs at 3.77 Å, half at 3.83 Å and none at 9.51 Å", "energy_meV_per_magnetic_atom": 15.3}, {"order": "spins opposed in none of the Pu–Pu pairs at 3.77 Å, all at 3.83 Å and none at 9.51 Å", "energy_meV_per_magnetic_atom": 64}]}, "structure": {"cell": {"a": 3.813, "c": 9.507}, "sites": [["Ce", "2d", "1/3", "2/3", 0.3323], ["Pu", "1a", 0, 0, 0], ["O", "2c", 0, 0, 0.2466], ["O", "2d", "1/3", "2/3", 0.08], ["O", "2d", "1/3", "2/3", 0.5841]], "relaxed_in": "r²SCAN", "starting_structure": "a calculated one, made by putting other elements into a structure from the Materials Project or the Crystallography Open Database and relaxing it with the learned potential PET-OMat"}, "ground_state": {"method": "r²SCAN", "program": "dft", "energy_above_hull_meV_per_atom": 3}, "notes_on_the_results": {"notes": ["By their coarse meshes of k-points, the list's energies can be several meV off.", "The runs in the list of orders had another structure, spin state or filling of the orbitals than the ground state, so their energies don't measure the coupling of its spins.", "The magnetic order is undecided, since the lowest states are too close to rank with confidence. One of them has opposed spins and no net moment, and the values are for another.", "This is the lowest state found from 14 collinear starts. The list's distances and energies, per Pu, are from rougher runs with fewer k-points, on one structure close to the final one. With the full k-points, the best other state lies within 0.1 meV per Pu of it. The gap depends on the order: in r²SCAN and on the same k-points, another state, with opposed spins and no net moment, has a gap that is 0.06 eV wider. Its orbitals stay ordered only under a strain of 1.5%, more than they cause, so that was kept, and its energy is a little above its minimum.", "Parallel spins gain 221 meV per Pu on leaving the crystal's symmetry, under which the electrons share a degenerate level's orbitals equally. That comes from filling some of those orbitals rather than others, together with the distortion, and mostly from the filling if the atoms hardly move.", "Spin–orbit coupling, which the search of orders leaves out, splits an f shell's levels by itself, so the real crystal may gain nothing by distorting.", "A distortion to a lower symmetry strains the crystal by up to 1.1%, which is averaged out in the structure that is given. Before that averaging, Pu has 8 O (4 at 2.32, 2 at 2.34 and 2 at 2.35 Å)."]}}